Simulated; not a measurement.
{"formula": "BiCu3Co4O12", "space_group": "Im-3", "property": "relaxed structure and formation energy", "method": {"name": "r²SCAN+U (U = 2.3 eV on Co)", "program": "dft", "known_error": "On oxides and halides with a U in our tests, it missed measured formation enthalpies by 0.03 eV per atom and volumes by 1% on average. Its competing phases and elements may have used any of our builds. Put on one zero, their energies agreed within 0.13 meV per atom in nine of ten, but about one magnetic run in fifty ended in another state."}, "notes": ["A learned potential took the relaxation's first steps, and DFT finished it. No distortion of lower symmetry was looked for, except any that an order of spins or orbitals brings, so the crystal may be unstable against one.", "The values with spin–orbit coupling rest on a further run, with no atom moved. All the others leave it out. In our tests on four compounds of Pb, formation energies lay 0.12 eV per atom below measured enthalpies on average without the coupling, and 0.03 below with it.", "The hull is built from a list of measured and predicted phases of these elements, in the same method. Most of those were relaxed by a learned potential and then loosely by DFT, which in a few left the potential's cell as it was.", "The energies of the metals with a U, and of O₂, F₂ and Cl₂, each have a shift that is fitted to measured formation enthalpies.", "The formation energy is relative to rhombohedral Bi, fcc Cu, Co's fitted energy and O₂'s fitted energy.", "Our list of phases has no other structure of this formula, so none was compared.", "r²SCAN binds monovalent Cu in oxides too weakly against divalent Cu and the metal, by about 0.1 eV for each Cu atom in our test against measurement. So it makes Cu₂O unstable against CuO and Cu, though the real one is stable.", "r²SCAN+U puts Cu's and Ag's filled d levels too high, so such a compound's gap is typically 0.8 to 1.5 eV too narrow, and can close."], "caution": "Some of these results are doubtful; see the notes after them.", "values": {"formation_energy_eV_per_atom": -1.022, "energy_above_hull_meV_per_atom": 35, "band_gap_eV": 0.53, "gap_is_direct": true, "least_direct_gap_eV": 0.53, "density_g_per_cm3": 7.56, "volume_Å3_per_atom": 9.09, "magnetic_order": "none", "list_of_orders": [{"order": "no moments", "energy_meV_per_magnetic_atom": 0}, {"order": "parallel spins (1.9 μB on Co)", "energy_meV_per_magnetic_atom": 161}], "formation_energy_with_spin_orbit_eV_per_atom": -0.996, "band_gap_with_spin_orbit_eV": 0.5, "least_direct_gap_with_spin_orbit_eV": 0.5, "dimensions_of_bonding": 3, "is_polar": false, "nearest_neighbours_Å": {"Cu–O": 1.85, "Co–O": 1.91, "Bi–O": 2.54}, "neighbours": {"Bi": "12 O at 2.54 Å [BiO₁₂ icosahedron]", "Cu": "4 O at 1.85 Å [CuO₄ square, angles 85 to 95°]", "Co": "6 O at 1.91 Å [CoO₆ octahedron]", "O": "1 Cu at 1.85 Å, 2 Co at 1.91 Å and 1 Bi at 2.54 Å"}, "shortest_distances_of_other_pairs_Å": {"Bi–Co": 3.09, "Cu–Co": 3.09, "Bi–Cu": 3.57, "Cu–Cu": 3.57, "Co–Co": 3.57}, "lowest_mixture_of_other_formulas": [{"formula": "Co3O4", "space_group": "Fd-3m", "share_of_atoms": 0.467, "formation_energy_eV_per_atom": -1.309, "structure_is_from": "the Materials Project"}, {"formula": "BiCu2O4", "space_group": "I4_1/a", "share_of_atoms": 0.35, "formation_energy_eV_per_atom": -1.021, "structure_is_from": "our own calculations"}, {"formula": "Cu3O4", "space_group": "P2_1/c", "share_of_atoms": 0.117, "formation_energy_eV_per_atom": -0.753, "structure_is_by_analogy": true}, {"formula": "O2", "share_of_atoms": 0.067}], "energy_above_that_mixture_meV_per_atom": 35}, "structure": {"cell": {"a": 7.136}, "sites": [["Bi", "2a", 0, 0, 0], ["Cu", "6b", 0, 0.5, 0.5], ["Co", "8c", 0.25, 0.25, 0.25], ["O", "24g", 0, 0.1755, 0.3099]], "relaxed_in": "r²SCAN+U (U = 2.3 eV on Co)", "before_relaxation": {"source": "a calculated one from the Alexandria database", "space_group": "Im-3", "cell": {"a": 7.326}, "sites": [["Bi", "2a", 0, 0, 0], ["Cu", "6b", 0, 0.5, 0.5], ["Co", "8c", 0.25, 0.25, 0.25], ["O", "24g", 0, 0.1732, 0.31]]}}, "notes_on_the_results": {"notes": ["One compound that might be among its lowest competing phases, Cu₅Co₁₉O₃₂ (structure by analogy, space group R3m, with 56 atoms in its primitive cell), went uncalculated, so the energy above the hull may be too low.", "With a gap as narrow as this crystal's, r²SCAN+U can put the wrong valley lowest, as it does in Ge.", "Through its 12 O, Bi shares faces with 8 Co, and edges with 6 Cu. Through its 4 O, Cu shares edges with 2 Bi, and corners with 8 Co. Through its 6 O, Co shares faces with 2 Bi, and corners with 6 Cu and 6 Co (Co–O–Co 138°).", "The relaxed crystal is itself among the listed phases, one from Alexandria.", "This is the lowest state found from eight collinear starts. The list's distances and energies, per Co, are from rougher runs with fewer k-points, on the structure relaxed from parallel spins. With the two compared states relaxed and with the full k-points, this state lies 98 meV per Co below parallel spins. In the list, the state at +161 is a metal.", "Occupations of the d shells' natural orbitals, out of 1 for each spin, with U = 2.3 eV on Co: Co, 1.00, 0.98 × 2, 0.33 × 2 in both spins.", "A run that starts from free atoms' orbitals, with high parallel spins, ends instead in a metal with moments of 1.9 μB. That lies 36 meV per atom above the lowest state that a search of the orbitals finds, with both on a starting guess that a learned potential had relaxed and DFT hadn't.", "The band gap is direct, at Γ.", "Spin–orbit coupling changes the gap by at most a third, and on average narrows the direct gaps by under a third of the least one, so the bands are taken not to be inverted by it."]}, "run_times": {"relaxation_and_ground_state": ["The learned potential PET-OMat, first guess at the structure, which DFT may not use (20 atoms): 7 s on 4 vCPUs (Intel Xeon).", "r²SCAN+U single point, 21 runs (20 atoms): from 9 s (4×4×4 k-mesh, spin-polarised) to 51 s (45 k-points, spin-polarised) on 4 vCPUs, summing to 7.9 min.", "r²SCAN+U single point, 2 runs (spin-polarised, light settings): 17 s (20 atoms, 108 k-points) and 37 s (40 atoms, 48 k-points) on 16 vCPUs.", "r²SCAN+U search for the lowest filling of the orbitals, 2 runs (20 atoms, spin-polarised, light settings): 1.9 min (16 k-points) and 7.5 min (3×3×3 k-mesh) on 4 vCPUs.", "r²SCAN+U relaxation, 3 runs (20 atoms): from 21 s (6×6×6 k-mesh, 5 steps) to 2.1 min (500 k-points, spin-polarised, 2 steps) on 16 vCPUs, summing to 2.9 min.", "r²SCAN+U relaxation, 2 runs (20 atoms, spin-polarised): 5 s (108 k-points, 4 steps) and 5 s (6×6×6 k-mesh, 6 steps) on one H100 GPU.", "r²SCAN+U single point with band energies, 2 runs (20 atoms, 6×6×6 k-mesh): 25 s (bands at 6 k-points) and 27 s (bands at 163 k-points) on 4 vCPUs.", "r²SCAN+U+SOC single point with band energies (20 atoms, 4×4×4 k-mesh, bands at 10 k-points): 57 s on 16 vCPUs (AMD EPYC).", "r²SCAN+U+SOC single point with band energies (20 atoms, 4×4×4 k-mesh, with a search for the band edges over many further k-points): 27 s on one H100 GPU.", "Together these used 2.5 vCPU-hours and 37 s of an H100."]}}